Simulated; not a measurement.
{"formula": "ZrS2", "space_group": "P6_3mc", "property": "point defect", "of": {"defect": "P on S's site", "site": ["S", "2b", "1/3", "2/3", 0.3785]}, "method": {"name": "r²SCAN+rVV10 supercell at one k-point, searched from several starting structures in PBEsol, corrected for its size, and set against HSE06's band edges", "program": "VASP 6.6.1, with our DFT code for the band edges and the permittivity, and pydefect 0.10.1 for the correction", "known_error": "Twenty-four acceptors' levels were 0.26 eV from measured ones on average, and mostly too deep; formation energies were 0.5 eV off for Schottky and Frenkel pairs, nearly all in halides, and a like calculation of neutral oxygen vacancies was 0.8 eV off."}, "notes": ["Charges from +1 to −1 were calculated, in a supercell of 54 atoms whose images lie 11.0 Å apart. There, at one mean-value k-point, away from Γ, VASP relaxed eleven defect structures with PBEsol, and then, with r²SCAN+rVV10, the best at each charge that the defect held. A relaxation stops, often at its first step in the second functional, once it is predicted to gain under 4 meV more in the first or 8 meV in the second, and that gain is counted. One that runs out of steps may have up to 50 meV left. The size correction (after Kumagai and Oba) uses a static permittivity of 5 to 43 by axis. Of two sites it is on the one that is lowest at a charge of −1, by 0.01 eV in PBEsol. Its other charges were started only there, and on another site its levels may differ.", "Each charge's spin was chosen at a k-point that splits degenerate levels, and in PBEsol unless another came close there, so a higher one may be the true one. Only the nearest neighbours are listed, so longer bonds may be left out.", "The remaining notes are on the crystal's structure and ground state.", "The gap in r²SCAN+rVV10 is typically 20 to 30% too narrow, by our tests."], "caution": "Some of these results are doubtful; see the notes after them.", "structure": {"cell": {"a": 3.677, "c": 11.854}, "sites": [["Zr", "2b", "1/3", "2/3", 0], ["S", "2a", 0, 0, 0.1216], ["S", "2b", "1/3", "2/3", 0.3785]], "relaxed_in": "r²SCAN+rVV10", "starting_structure": "a calculated one from the Open Quantum Materials Database"}, "values": {"host_band_gap_eV": 1.78, "stable_charges": [1, 0, -1], "transition_levels": [{"charges": "+1/0", "above_valence_band_eV": 0.37, "below_conduction_band_eV": 1.41}, {"charges": "0/-1", "above_valence_band_eV": 0.62, "below_conduction_band_eV": 1.17}], "formation_energy_with_fermi_level_at_valence_band_top_eV": {"+1": 1.7, "0": 2.07, "-1": 2.69}, "formation_energy_with_fermi_level_in_mid_gap_eV": 1.79, "growth_for_these_energies": {"favours_the_defect": "most", "chemical_potentials_from_elements_at_0_K_eV": {"P": 0.0, "S": -0.86}, "in_equilibrium_with": ["solid ZrPS from Alexandria"]}, "unpaired_electrons": {"+1": null, "0": 1, "-1": 0}, "capture_of_a_carrier": {"charge_before": 0, "captures": "electron", "zero_phonon_line_eV": 1.17, "relaxation_energy_eV": 0.48, "mean_phonon_energy_meV": 30, "huang_rhys_factor": 16.3, "classical_barrier_to_nonradiative_capture_eV": 0.24, "emission_peak_if_radiative_eV": 0.68, "emission_width_at_300_K_eV": 0.39}}, "ground_state": {"method": "r²SCAN+rVV10", "program": "our DFT code", "energy_above_hull_meV_per_atom": 0, "magnetic_order": "none"}, "notes_on_the_results": {"notes": ["Aligned by the mean electrostatic potential, HSE06's valence-band top lies 0.31 eV below r²SCAN+rVV10's, and its conduction-band bottom 0.19 eV above r²SCAN+rVV10's, whose gap is 1.29 eV with the supercell's settings. Unless it is said below, a deep level stays put while those edges move, so its depth changes by that edge's shift.", "At a charge of −1, it has 3 Zr at 2.54 Å, where S had 3 Zr at 2.57 Å. At a charge of 0, with one unpaired electron and 47% of the atoms' spin on one P, it has 3 Zr at 2.61 Å, where S had 3 Zr at 2.57 Å. At a charge of +1, it has 1 S at 2.33 Å and 3 Zr at 2.51 to 2.82 Å, where S had 3 Zr at 2.57 Å, and lies 0.6 Å off the site.", "At a charge of 0 the defect can capture an electron from the conduction-band bottom, which frees 1.17 eV. The atoms then move, by 2.3 amu^½ Å in mass-weighted distance, and give 0.48 eV to phonons, so the emission peaks at 0.68 eV. Of that relaxation, 0.19 eV is the correction for the cell's size, mostly for the ions' polarisation beyond it. The motion and its forces are only those within the cell. By the forces that set off that motion, the phonons' mean energy is 30 meV, and so the Huang–Rhys factor is 16. That makes the band 0.28 eV wide at half its height in the cold, and 0.39 eV at 300 K. The two states' parabolas cross 0.24 eV up, which is the classical barrier to capture without light. Any error in HSE06's gap passes into these energies. Stiff modes rule the phonons' mean energy, so the Huang–Rhys factor is a lower bound. In our tests in GaN, this method's emission peaks were 0.15 to 0.9 eV too low.", "The spin isn't settled, since with two unpaired electrons the charge of +1 lies only about 0.04 eV higher than with none."]}, "run_times": {"this_property": ["Our DFT code, r²SCAN single point, 2 runs (6 atoms): 6 s (72 k-points) and 8 s (400 k-points) on 4 vCPUs (AMD EPYC).", "Our DFT code, r²SCAN single point with band energies, 4 runs (6 atoms): from 6 s (72 k-points, bands at 24 k-points) to 9 s (72 k-points, bands at 64 k-points) on 4 vCPUs (AMD EPYC), summing to 30 s.", "Our DFT code, HSE06 single point with band energies (6 atoms, 192 k-points, bands at 1 k-point): 22 s on 16 vCPUs (AMD EPYC).", "Our DFT code, r²SCAN DFPT Γ-point phonons, permittivity and Born charges with their ground state (6 atoms, 192 k-points, 576-point k-mesh for the density and further k-points of its own for the field's response): 22 s on 16 vCPUs (AMD EPYC).", "pydefect, finite-size charge corrections, 20 runs: 2 to 4 s each on 4 vCPUs (AMD EPYC), summing to 58 s.", "Its runs, timed or not, include those on the perfect crystal, and any on an element, but not those behind its hull of competing phases."]}}